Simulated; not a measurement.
{"material": "amorphous Ti₀.₉Al₀.₁O₁.₉₅ on monolayer MoS₂", "family": "amorphous insulators on monolayer channels", "design": {"channel": "MoS2", "host": "Ti", "guest": "Al", "share": 0.1, "nitrogen": 0}, "what": "one periodic stack of amorphous Ti₀.₉Al₀.₁O₁.₉₅ and monolayer MoS₂, with two interfaces", "formula": "Al4Mo12Ti36H8O82S24", "method": "A stack is periodic, with one perfect trigonal prismatic sheet of 12 formula units between the two faces of a film of the insulator. The film was melted and quenched alone by the learned potential PET-MAD, with every mass set to 25 u, and four hydrogens on each face, which extra anions balance (two H₂O in an oxide). Restraints kept it within 21 Å, the anions apart, and each hydrogen on an anion near its face. That potential, with D3's dispersion, laid the sheet on the film and set the stack's height. Then r²SCAN+rVV10 relaxed its atoms for up to about eight steps at Γ, and r²SCAN at one other k-point lined up the sheet and the film's middle by the potentials at their atoms. The insulator's edges are medians over 6 cells of the glass alone, which PET-MAD quenched and r²SCAN relaxed. They are from PBE0 with 1/ε∞ of exact exchange, in one snapshot of PET-MAD's zero-point and 300 K vibrations. The sheet is cut from the 2H crystal, as r²SCAN+rVV10 relaxes that. Its edges are the free sheet's in HSE06, each moved as spin–orbit coupling moves r²SCAN's. The code is our DFT code, but for the crystal, the spin–orbit shifts and the glass's ε∞, which are VASP's.", "check_against_measurements": {"summary": "This method failed its check, against 20 barriers for holes by photoemission on MoS₂ and WS₂ of one or more layers. A change of insulator was 1.31 eV off (root mean square), where 0.5 was allowed and predicting no change gives 1.28. The values were 1.0 eV off, and the worst, one each of TiO₂ and ZnO, 2.5 eV. Three changes of channel on silica were 0.95 eV off, against 0.57. Six conduction edges by internal photoemission were from 0.4 eV too low to 1.4 eV too high. These figures are from before hydrogen was tethered to the anions in the melt. The channel's gap, which the barrier for electrons subtracts, is unchecked, as are the density, the permittivity and the bonds.", "properties": {}}, "caveats": ["The barriers rest on the dipoles of the film's faces, which the potential and the assumed amount of hydrogen set, and the standard errors leave that out. The potential feels no long-range field, and nothing keeps a film unpolarised. So a stack's barriers are for the film's middle, between faces whose own can differ by 2 eV. An insulator that is grown on a sheet may meet it quite differently, and its screening of the sheet's gap isn't included.", "A stack has a gap if r²SCAN gives it over 0.3 eV at its one k-point. The others are averaged in, and the mean is unsound if they are the majority.", "By our own rule, a cell is partly crystallised if its cations' strongest Bragg peak is over half a perfect crystal's. Glassy ones have 0.15 to 0.4 of it, and some lie between.", "The hybrid's gaps of these glasses can miss those of real films by about 2 eV either way. Silica's is 9.9 eV against a measured 8.9 (Afanas'ev and Stesmans, 2000).", "The quick quench leaves defects in some films, such as molecules of water, or silicon with under four anions."], "against_photoemission": "This very pair wasn't compared. In the check's TiO₂ on monolayer MoS₂, the barrier for holes is within 0.1 eV of one group's measured value. In the check's TiO₂ on multilayer MoS₂, the barrier for holes is 2.49 eV above one group's measured value. Those two groups' measurements conflict by about 2.5 eV, once the calculated change with thickness is allowed for. This design may miss by another amount.", "this_stack": {"electron_barrier_ev": 0.536, "hole_barrier_ev": 2.13, "r2scan_gap_at_one_k_point_ev": 1.567}, "mean_of_all_stacks": {"electron_barrier_ev": 0.378, "hole_barrier_ev": 2.288, "percent_with_a_gap": 100.0}, "partly_crystallised": false, "strongest_bragg_peak_of_the_cations": 0.224, "closest_pair_across_without_hydrogen": {"atoms": "S–O", "angstrom": 2.94}, "hydrogens_on_no_anion": 0, "quench_ps": 14.4, "structure_from_learned_potential": {"lattice_angstrom": [[11.0, 0.0, 0.0], [-5.5, 9.526, 0.0], [0.0, 0.0, 23.735]], "sites_fractional": [["Mo", 0.1553, 0.671, 0.0624], ["S", 0.8222, 0.3377, 0.9964], ["S", 0.8218, 0.3377, 0.1271], ["Mo", 0.3217, 0.0046, 0.0621], ["S", 0.989, 0.6711, 0.9965], ["S", 0.9883, 0.6707, 0.1278], ["Mo", 0.1555, 0.1705, 0.0614], ["S", 0.8227, 0.8384, 0.9972], ["S", 0.8232, 0.8389, 0.128], ["Mo", 0.3213, 0.503, 0.0622], ["S", 0.988, 0.1707, 0.996], ["S", 0.9905, 0.1724, 0.1271], ["Mo", 0.4886, 0.8402, 0.0634], ["S", 0.1557, 0.5049, 0.9962], ["S", 0.1566, 0.5043, 0.1271], ["Mo", 0.4892, 0.3375, 0.0611], ["S", 0.1547, 0.003, 0.9963], ["S", 0.1554, 0.0047, 0.1273], ["Mo", 0.6567, 0.6718, 0.0627], ["S", 0.3216, 0.3377, 0.996], ["S", 0.3235, 0.3367, 0.1266], ["Mo", 0.8223, 0.0051, 0.0622], ["S", 0.4878, 0.6732, 0.9992], ["S", 0.4887, 0.6711, 0.128], ["Mo", 0.655, 0.1718, 0.0619], ["S", 0.3216, 0.8378, 0.9975], ["S", 0.3213, 0.8388, 0.1284], ["Mo", 0.8222, 0.5042, 0.0619], ["S", 0.4883, 0.1703, 0.9959], ["S", 0.4886, 0.1721, 0.1272], ["Mo", 0.989, 0.8375, 0.0622], ["S", 0.6564, 0.5062, 0.9964], ["S", 0.6553, 0.5038, 0.1275], ["Mo", 0.989, 0.338, 0.0618], ["S", 0.6547, 0.0052, 0.9973], ["S", 0.6567, 0.0074, 0.128], ["O", 0.0161, 0.4459, 0.2324], ["O", 0.577, 0.1421, 0.7324], ["Ti", 0.8236, 0.0383, 0.2976], ["O", 0.7356, 0.9187, 0.448], ["O", 0.5801, 0.7367, 0.3625], ["O", 0.099, 0.6724, 0.5346], ["O", 0.8671, 0.5821, 0.8117], ["Ti", 0.5153, 0.6386, 0.6502], ["O", 0.6624, 0.6703, 0.7955], ["Ti", 0.7534, 0.2497, 0.6823], ["O", 0.7701, 0.6986, 0.4516], ["O", 0.517, 0.112, 0.852], ["Ti", 0.3926, 0.4881, 0.527], ["O", 0.1652, 0.9406, 0.5044], ["O", 0.6029, 0.8182, 0.6945], ["Ti", 0.3646, 0.4632, 0.2901], ["Ti", 0.0345, 0.5252, 0.4858], ["O", 0.6205, 0.2373, 0.5469], ["O", 0.7698, 0.4276, 0.2885], ["O", 0.2868, 0.3482, 0.4698], ["O", 0.371, 0.8145, 0.6667], ["O", 0.8778, 0.1297, 0.58], ["O", 0.1381, 0.6418, 0.7482], ["Ti", 0.017, 0.7615, 0.8019], ["Ti", 0.1826, 0.6609, 0.6749], ["O", 0.361, 0.9096, 0.769], ["O", 0.7899, 0.6764, 0.3357], ["Ti", 0.95, 0.0163, 0.5808], ["O", 0.5289, 0.4667, 0.2829], ["O", 0.7695, 0.1851, 0.4645], ["O", 0.9611, 0.3632, 0.5273], ["O", 0.4569, 0.8751, 0.8772], ["Ti", 0.2678, 0.3857, 0.7216], ["O", 0.9363, 0.8283, 0.853], ["Ti", 0.5144, 0.7992, 0.3033], ["O", 0.7028, 0.3593, 0.8737], ["O", 0.6392, 0.5939, 0.6853], ["O", 0.6703, 0.9054, 0.26], ["Ti", 0.1666, 0.567, 0.8145], ["O", 0.4368, 0.9017, 0.3257], ["O", 0.518, 0.7531, 0.5893], ["O", 0.6229, 0.9813, 0.5369], ["O", 0.4988, 0.6545, 0.4913], ["O", 0.3361, 0.1581, 0.431], ["O", 0.6177, 0.7039, 0.8875], ["Al", 0.6728, 0.4893, 0.3219], ["Ti", 0.1635, 0.8426, 0.5662], ["O", 0.0223, 0.2203, 0.4147], ["Ti", 0.2248, 0.124, 0.4966], ["O", 0.3544, 0.4038, 0.3696], ["O", 0.1048, 0.9733, 0.6133], ["O", 0.5344, 0.4154, 0.4946], ["Ti", 0.7259, 0.5823, 0.746], ["O", 0.3995, 0.4598, 0.7731], ["O", 0.6123, 0.0421, 0.6488], ["O", 0.6225, 0.4334, 0.3945], ["Ti", 0.6458, 0.8257, 0.5169], ["O", 0.8977, 0.924, 0.6639], ["Ti", 0.4339, 0.3423, 0.4237], ["O", 0.8625, 0.9613, 0.7769], ["O", 0.7587, 0.5195, 0.5476], ["Ti", 0.7596, 0.1952, 0.5417], ["Ti", 0.4739, 0.2291, 0.7068], ["O", 0.7553, 0.9724, 0.8798], ["Ti", 0.6009, 0.3842, 0.5747], ["O", 0.8364, 0.3057, 0.6171], ["O", 0.2285, 0.4591, 0.5584], ["O", 0.1166, 0.2269, 0.6244], ["O", 0.3939, 0.6391, 0.271], ["O", 0.7989, 0.8531, 0.5551], ["O", 0.2423, 0.3601, 0.2373], ["O", 0.0742, 0.1512, 0.8352], ["Ti", 0.7855, 0.9587, 0.7086], ["Ti", 0.7329, 0.5262, 0.4667], ["O", 0.3653, 0.19, 0.7807], ["O", 0.3479, 0.9148, 0.5683], ["O", 0.848, 0.3874, 0.736], ["O", 0.3685, 0.3211, 0.6779], ["O", 0.6181, 0.329, 0.6529], ["O", 0.9056, 0.7134, 0.726], ["O", 0.1534, 0.4132, 0.3286], ["Ti", 0.1785, 0.3859, 0.4019], ["O", 0.3422, 0.0853, 0.6689], ["O", 0.6192, 0.3879, 0.7722], ["O", 0.1623, 0.5232, 0.4381], ["O", 0.8529, 0.1493, 0.711], ["O", 0.1638, 0.7518, 0.8431], ["Ti", 0.9932, 0.1999, 0.7836], ["Ti", 0.5133, 0.2823, 0.8325], ["O", 0.9581, 0.1669, 0.2571], ["Ti", 0.8404, 0.398, 0.8124], ["Ti", 0.507, 0.9449, 0.719], ["O", 0.501, 0.503, 0.5915], ["O", 0.8221, 0.2075, 0.8214], ["O", 0.0912, 0.4873, 0.6443], ["Ti", 0.2497, 0.1683, 0.6288], ["O", 0.1072, 0.9293, 0.7526], ["O", 0.3403, 0.5564, 0.6803], ["O", 0.1326, 0.1862, 0.7354], ["Al", 0.1761, 0.0938, 0.7913], ["Ti", 0.4776, 0.5536, 0.8382], ["O", 0.2254, 0.0219, 0.8561], ["O", 0.1, 0.7604, 0.6474], ["O", 0.3351, 0.5975, 0.8479], ["Ti", 0.7488, 0.7936, 0.3906], ["Ti", 0.0558, 0.3486, 0.5936], ["O", 0.1257, 0.3973, 0.7715], ["Ti", 0.8335, 0.106, 0.4172], ["Ti", 0.6584, 0.0451, 0.8446], ["Al", 0.0824, 0.3464, 0.2605], ["O", 0.7634, 0.1192, 0.3491], ["Ti", 0.4944, 0.9094, 0.5983], ["Ti", 0.7826, 0.8436, 0.8404], ["O", 0.4684, 0.3985, 0.8715], ["O", 0.6181, 0.9469, 0.7809], ["O", 0.8768, 0.9563, 0.3552], ["Al", 0.0256, 0.863, 0.6817], ["Ti", 0.3391, 0.931, 0.8398], ["O", 0.3374, 0.2132, 0.5613], ["O", 0.0078, 0.4663, 0.8514], ["O", 0.0537, 0.0954, 0.5164], ["O", 0.888, 0.5155, 0.4475], ["H", 0.9173, 0.4133, 0.2327], ["H", 0.4913, 0.9963, 0.3397], ["H", 0.8484, 0.431, 0.3072], ["H", 0.8852, 0.7115, 0.3238], ["H", 0.5937, 0.7345, 0.9219], ["H", 0.7319, 0.4487, 0.8918], ["H", 0.1654, 0.9972, 0.8889], ["H", 0.4254, 0.7749, 0.8727]]}, "structure_after_r2scan": {"lattice_angstrom": [[11.0, 0.0, 0.0], [-5.5, 9.526, 0.0], [0.0, 0.0, 23.735]], "sites_fractional": [["Mo", 0.1739, 0.7386, 0.0597], ["S", 0.8412, 0.4066, 0.9941], ["S", 0.8415, 0.4051, 0.1255], ["Mo", 0.3399, 0.0727, 0.0601], ["S", 0.007, 0.7385, 0.9942], ["S", 0.0076, 0.7385, 0.126], ["Mo", 0.1738, 0.2392, 0.059], ["S", 0.8413, 0.9042, 0.9944], ["S", 0.8406, 0.9063, 0.126], ["Mo", 0.3396, 0.5721, 0.0594], ["S", 0.0069, 0.2387, 0.993], ["S", 0.0079, 0.2396, 0.1243], ["Mo", 0.5071, 0.9077, 0.0599], ["S", 0.174, 0.5729, 0.9931], ["S", 0.1738, 0.5718, 0.1253], ["Mo", 0.5071, 0.4058, 0.0595], ["S", 0.1729, 0.071, 0.9939], ["S", 0.1736, 0.0735, 0.1258], ["Mo", 0.6745, 0.7389, 0.0604], ["S", 0.3407, 0.4064, 0.9934], ["S", 0.3406, 0.4061, 0.1247], ["Mo", 0.8405, 0.0721, 0.0591], ["S", 0.5071, 0.7409, 0.996], ["S", 0.5065, 0.7394, 0.1257], ["Mo", 0.674, 0.2396, 0.0595], ["S", 0.3391, 0.9067, 0.9942], ["S", 0.3402, 0.906, 0.1258], ["Mo", 0.8407, 0.572, 0.0602], ["S", 0.5062, 0.2388, 0.9939], ["S", 0.5074, 0.2397, 0.1256], ["Mo", 0.0071, 0.9052, 0.0603], ["S", 0.6749, 0.572, 0.9944], ["S", 0.6735, 0.5715, 0.126], ["Mo", 0.0079, 0.406, 0.0592], ["S", 0.6735, 0.0734, 0.9934], ["S", 0.6748, 0.0735, 0.1254], ["O", 0.0221, 0.4108, 0.2256], ["O", 0.5713, 0.1283, 0.7336], ["Ti", 0.8071, 0.0208, 0.2959], ["O", 0.7234, 0.9002, 0.4467], ["O", 0.569, 0.7051, 0.3638], ["O", 0.1016, 0.6549, 0.536], ["O", 0.8624, 0.5661, 0.8114], ["Ti", 0.5152, 0.6194, 0.6511], ["O", 0.6551, 0.6512, 0.795], ["Ti", 0.7499, 0.2335, 0.6831], ["O", 0.7671, 0.6865, 0.4529], ["O", 0.5047, 0.0951, 0.8542], ["Ti", 0.3878, 0.4721, 0.5269], ["O", 0.1771, 0.925, 0.504], ["O", 0.6034, 0.7929, 0.6941], ["Ti", 0.3754, 0.4331, 0.289], ["Ti", 0.0321, 0.5094, 0.4857], ["O", 0.6182, 0.2225, 0.5462], ["O", 0.7968, 0.4206, 0.301], ["O", 0.2865, 0.3313, 0.4699], ["O", 0.3714, 0.7989, 0.6702], ["O", 0.8796, 0.1168, 0.5767], ["O", 0.1419, 0.6256, 0.7473], ["Ti", 0.0101, 0.749, 0.8022], ["Ti", 0.1821, 0.6413, 0.6745], ["O", 0.3528, 0.8982, 0.7719], ["O", 0.7907, 0.6643, 0.3355], ["Ti", 0.9502, 0.0009, 0.5808], ["O", 0.5405, 0.4394, 0.2826], ["O", 0.7638, 0.1668, 0.4634], ["O", 0.9547, 0.3487, 0.5274], ["O", 0.4512, 0.8584, 0.8776], ["Ti", 0.2602, 0.3721, 0.7216], ["O", 0.9252, 0.8126, 0.8518], ["Ti", 0.4934, 0.7645, 0.307], ["O", 0.6968, 0.3418, 0.873], ["O", 0.6358, 0.5684, 0.6851], ["O", 0.6403, 0.8875, 0.2647], ["Ti", 0.1625, 0.5545, 0.8159], ["O", 0.3979, 0.8426, 0.3368], ["O", 0.5126, 0.7322, 0.5895], ["O", 0.6217, 0.965, 0.5395], ["O", 0.4942, 0.6374, 0.4909], ["O", 0.3405, 0.145, 0.4301], ["O", 0.6083, 0.6905, 0.8868], ["Al", 0.6842, 0.4747, 0.3249], ["Ti", 0.1654, 0.8255, 0.567], ["O", 0.0166, 0.1898, 0.4222], ["Ti", 0.229, 0.1063, 0.4964], ["O", 0.3421, 0.382, 0.3676], ["O", 0.1038, 0.9537, 0.6129], ["O", 0.5322, 0.3994, 0.4945], ["Ti", 0.7227, 0.5636, 0.747], ["O", 0.393, 0.4436, 0.7728], ["O", 0.6179, 0.0208, 0.6537], ["O", 0.6214, 0.4222, 0.396], ["Ti", 0.6419, 0.8099, 0.5163], ["O", 0.8972, 0.9097, 0.6626], ["Ti", 0.431, 0.3291, 0.4234], ["O", 0.8508, 0.9404, 0.7742], ["O", 0.755, 0.5065, 0.5489], ["Ti", 0.7558, 0.1782, 0.5397], ["Ti", 0.4693, 0.2177, 0.7074], ["O", 0.7472, 0.9576, 0.8789], ["Ti", 0.5969, 0.3676, 0.5747], ["O", 0.831, 0.2843, 0.6174], ["O", 0.2215, 0.4405, 0.5577], ["O", 0.111, 0.2043, 0.6225], ["O", 0.3861, 0.6016, 0.2722], ["O", 0.7953, 0.8391, 0.5545], ["O", 0.2379, 0.3156, 0.2449], ["O", 0.0644, 0.1302, 0.8336], ["Ti", 0.7809, 0.9441, 0.7055], ["Ti", 0.7303, 0.5134, 0.468], ["O", 0.359, 0.1758, 0.7813], ["O", 0.3493, 0.8953, 0.5726], ["O", 0.8438, 0.3737, 0.7359], ["O", 0.3619, 0.3043, 0.6779], ["O", 0.6126, 0.3096, 0.6526], ["O", 0.9027, 0.6981, 0.7264], ["O", 0.1079, 0.3627, 0.3315], ["Ti", 0.1633, 0.3588, 0.4004], ["O", 0.3398, 0.0697, 0.6698], ["O", 0.6122, 0.3704, 0.7724], ["O", 0.1545, 0.5003, 0.4374], ["O", 0.8539, 0.1383, 0.7121], ["O", 0.1547, 0.7318, 0.8427], ["Ti", 0.9872, 0.1854, 0.7823], ["Ti", 0.5064, 0.2667, 0.8336], ["O", 0.9466, 0.1282, 0.2523], ["Ti", 0.8359, 0.3822, 0.8127], ["Ti", 0.4999, 0.9327, 0.723], ["O", 0.4953, 0.483, 0.5909], ["O", 0.8108, 0.1904, 0.8204], ["O", 0.0873, 0.4632, 0.6467], ["Ti", 0.248, 0.1508, 0.6288], ["O", 0.1017, 0.915, 0.7515], ["O", 0.338, 0.5413, 0.6795], ["O", 0.1262, 0.1716, 0.7345], ["Al", 0.1698, 0.0786, 0.7901], ["Ti", 0.4733, 0.5384, 0.8379], ["O", 0.2104, 0.9998, 0.8553], ["O", 0.0991, 0.7421, 0.6478], ["O", 0.3307, 0.5833, 0.8473], ["Ti", 0.7409, 0.7752, 0.3904], ["Ti", 0.0487, 0.3284, 0.5933], ["O", 0.1209, 0.3812, 0.7719], ["Ti", 0.8291, 0.0881, 0.415], ["Ti", 0.6497, 0.0304, 0.8462], ["Al", 0.0751, 0.3073, 0.2596], ["O", 0.7748, 0.1244, 0.3471], ["Ti", 0.4964, 0.8895, 0.6022], ["Ti", 0.7714, 0.8275, 0.8387], ["O", 0.4632, 0.384, 0.8719], ["O", 0.6094, 0.9284, 0.7817], ["O", 0.8601, 0.9422, 0.3546], ["Al", 0.023, 0.8452, 0.6812], ["Ti", 0.3299, 0.9142, 0.8434], ["O", 0.3387, 0.1966, 0.5616], ["O", 0.002, 0.4479, 0.8515], ["O", 0.0565, 0.0715, 0.5168], ["O", 0.885, 0.5019, 0.4486], ["H", 0.9603, 0.4353, 0.2451], ["H", 0.4277, 0.9378, 0.3476], ["H", 0.8214, 0.3652, 0.3247], ["H", 0.8878, 0.6999, 0.326], ["H", 0.581, 0.7274, 0.9189], ["H", 0.7275, 0.4258, 0.8954], ["H", 0.1534, 0.9881, 0.8882], ["H", 0.4217, 0.759, 0.8717]]}, "definitions": "The barrier for holes is the channel's valence edge less the insulator's, and that for electrons is the insulator's conduction edge less the channel's. By our own rule, the glass's valence edge passes over one filled level for every 20 anions, which in oxides usually puts it 0.2 to 0.7 eV under the highest, and with nitrogen can put it further. Its conduction edge passes over up to as many empty levels that are spread over fewer than ten atoms.", "run_times": ["r²SCAN and HSE06 on the channel in our DFT code, 2 runs (3 to 12 atoms): 8 to 30 s each on 16 vCPUs (AMD EPYC, Intel Xeon).", "melt, quench and vibrations of the glass with PET-MAD, 6 runs (106 atoms): 2,330 to 3,290 s each on 4 vCPUs (AMD EPYC).", "r²SCAN relaxation of the glass in our DFT code, 6 runs (106 atoms): 191 to 702 s each on 16 vCPUs (AMD EPYC, Intel Xeon).", "levels of the glass in our DFT code, once with HSE06 and twice with dielectric-dependent PBE0, 6 runs (106 atoms): 245 to 395 s each on 16 vCPUs (AMD EPYC).", "melt and quench of the film with PET-MAD, 16 runs (130 atoms): 1,498 to 1,637 s each on 4 vCPUs (AMD EPYC).", "relaxation of the sheet on the film with PET-MAD and D3, 16 runs (166 atoms): 417 to 901 s each on 4 vCPUs (AMD EPYC).", "r²SCAN+rVV10 relaxation of the stack in our DFT code, 16 runs (166 atoms): 62 to 197 s each on 16 vCPUs (AMD EPYC, Intel Xeon)."]}